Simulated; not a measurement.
{"material": "bilayer Zr₂PTe₂", "family": "van der Waals bilayers", "design": {"layer": "Zr2PTe2"}, "joint": "bilayer Zr₂PTe₂", "method": "Two layers in vacuum, at 0 K, with their atoms and lattice relaxed in r²SCAN+rVV10 (PAW, 500 eV, and 700 eV for the lattice). They are also pressed up to 1.2 Å closer and relaxed again, and the lower minimum is kept. Stiffnesses are those between the layers' centres of mass, with each plane of atoms free to move as a whole, and that for shear is the mean of two directions. The parted layers keep the joint's lattice. Where a crystal has two unlike gaps that alternate, only one is calculated. Band gaps are found on a k-mesh, where any spin–orbit shift is r²SCAN's, and any shift to HSE06 is interpolated from a mesh that may be coarser. Energies and forces have no spin–orbit coupling or dipole correction. No other stacking, magnetic order or charge-density wave is sought.", "check_against_measurements": {"summary": "Against the shear modes of few-layer graphene, hBN and 18 stacks of chalcogenides, measured by Raman scattering or pump and probe, the mean shear stiffness was 38% off in a change between two of them, and it met the check's bar only without Bi₂Te₃ (Zhao et al., 2014), which had been set aside beforehand. It was too low in every case, and by 26 to 62% in the tellurides, among them MnBi₂Te₄ (Bartram et al., 2022), the only magnet or ternary, and one crystal's softer direction was threefold off (Froehlicher et al., 2017). Against breathing modes the normal stiffness was too low in 17 of 20 crystals, and most of its error is from Bi₂Te₃ and MnBi₂Te₄, whose measurements others contradict. The gap was 0.15 Å wider on average than 26 bulk crystals' (Crystallography Open Database), or 0.08 Å without the four whose outermost atoms are pnictogens. The work of separation missed its bar, and at 0.19 J/m² off in a change did no better than predicting none.", "properties": {"shear stiffness": {"bar": "met", "least_change_taken_as_resolved": "40%"}, "normal stiffness": {"bar": "missed, with an error in a change of 76% on all 20 crystals, against a bar of 28%, and 104% for predicting no change", "least_change_taken_as_resolved": "80%"}, "gap between the layers": {"bar": "missed, with an error in a change of 0.33 Å, against a bar of 0.15, and 0.64 for predicting no change", "least_change_taken_as_resolved": "0.35 Å"}}, "failed": {"work of separation": "an error in a change of 0.19 J/m², against a bar of 0.10 and 0.19 for predicting no change"}}, "start": "The layers began as they lie in a library's structure of the crystal, which a learned potential had relaxed. The library doesn't list that structure as measured. Their gap began at 3.50 Å. Once relaxed, they were pressed 1.2 Å closer and relaxed again, which led to the same energy, within 0.002 J/m².", "spins": "The calculation has no spin polarisation.", "k_mesh": [16, 16], "values": {"normal_stiffness_GPa_per_nm": 51.7, "breathing_mode_per_cm": 21.8, "breathing_mode_share_of_rigid_motion": 1.0, "shear_stiffness_GPa_per_nm": 19.1, "shear_modes_per_cm": [13.3, 13.3], "gap_between_outermost_nuclei_angstrom": 3.271, "nearest_atoms": "Te–Te", "nearest_distance_angstrom": 3.95, "work_of_separation_J_per_m2": 0.364, "rigid_pull_angstrom_and_J_per_m2": [[-0.369, 0.0524], [-0.189, 0.0118], [-0.009, 0.0], [0.171, 0.0071], [0.351, 0.0256], [0.531, 0.0505], [0.711, 0.0782], [0.891, 0.1063], [1.071, 0.1333]], "one_layer_as_it_lies_in_the_joint": {"method": "r²SCAN+rVV10 without spin–orbit coupling", "band_gap_eV": 0}, "bilayer": {"method": "r²SCAN+rVV10 without spin–orbit coupling", "band_gap_eV": 0}}, "structure_before_relaxing": {"lattice_angstrom": [[3.849, 0.0, 0.0], [-1.9245, 3.3333, 0.0], [0.0, 0.0, 32.4]], "symbols": ["Zr", "Te", "P", "Zr", "Te", "Zr", "Te", "P", "Zr", "Te"], "positions_angstrom": [[0.0, 0.0, 12.57], [0.0, 2.222, 14.45], [1.924, 1.111, 11.123], [0.0, 2.222, 9.677], [0.0, 0.0, 7.797], [1.924, 1.111, 22.723], [0.0, 0.0, 24.603], [0.0, 2.222, 21.277], [0.0, 0.0, 19.83], [1.924, 1.111, 17.95]], "layer": [0, 0, 0, 0, 0, 1, 1, 1, 1, 1]}, "structure": {"lattice_angstrom": [[3.8341, 0.0, 0.0], [-1.9171, 3.3204, 0.0], [0.0, 0.0, 32.4]], "symbols": ["Zr", "Te", "P", "Zr", "Te", "Zr", "Te", "P", "Zr", "Te"], "positions_angstrom": [[0.0, 0.0, 12.694], [0.0, 2.214, 14.569], [1.917, 1.107, 11.248], [0.0, 2.214, 9.807], [0.0, 0.0, 7.926], [1.917, 1.107, 22.602], [0.0, 0.0, 24.483], [0.0, 2.214, 21.161], [0.0, 0.0, 19.715], [1.917, 1.107, 17.84]], "layer": [0, 0, 0, 0, 0, 1, 1, 1, 1, 1]}, "run_times": ["r²SCAN+rVV10 relaxation of the lattice in the DFT code, 2 runs (10 atoms): 56 to 71 s each on 16 vCPUs (AMD EPYC).", "r²SCAN+rVV10 relaxation (10 atoms): 8 s on 16 vCPUs (AMD EPYC).", "r²SCAN+rVV10 relaxation, 2 runs (5 atoms): 35 s each on 4 vCPUs (AMD EPYC).", "r²SCAN+rVV10 single points, 6 runs (10 atoms): 128 to 542 s each on 16 vCPUs (AMD EPYC, Intel Xeon).", "r²SCAN+rVV10 band edges, 2 runs (5 to 10 atoms): 10 to 13 s each on 16 vCPUs (Intel Xeon)."]}